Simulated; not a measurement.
{"conductor": "TaC (rock salt)", "space_group": "Fm-3m (225)", "shape": "a free-standing wire along [100]", "atoms_in_the_bare_cut's_repeat": "Ta3C3", "nominal_diameter_nm_at_r²SCAN's_lattice": 0.44, "series": ["The wires of TaC (rock salt) along [100]"], "about": "The ballistic conductance counts the channels that are open along the current, with the atoms at rest. It's the most that this perfect periodic structure could pass, with ideal contacts, and isn't a resistivity: a real line conducts far less once it's longer than a mean free path, and roughness can scatter its surface's states most.", "method": "Plane-wave PAW DFT in VASP, in r²SCAN, PBEsol, RPBE and PBEsol+SOC, at 450 eV, with the datasets C and Ta_pv, about 11 Å of vacuum and no dipole correction. The structure is r²SCAN's, and in PBEsol and RPBE it's scaled evenly to that method's own bulk volume, without being relaxed again. PBEsol+SOC adds spin–orbit coupling to PBEsol's converged potential, without further self-consistency. The self-consistent run, which gives the work function, has a Gaussian smearing of 0.06 eV, and k-points that span 60 Å or more. In its fixed potential we took the bands and their slopes at 71 k-points in r²SCAN, on a mesh that is 8 times as fine near the Fermi level. Our own script then continued each level linearly across its cell of that mesh, found the chemical potential at 300 K, and averaged the number of open channels over the electrons' energies. The bulk's values are calculated likewise, along the same direction. The nominal diameter and cross-section are those of a cylinder that holds the conductor's atoms at the bulk's mean volume for an atom. The excess energy is at 0 K, over as much of the bulk crystal as its atoms make. 1 fΩ m² is 10⁻¹⁵ Ω m², and one quantum is 77.5 µS.", "structure_found_by": "Of the round cuts of about this diameter through the crystal, we took the one that breaks the fewest bonds for its girth and keeps near the formula, by a count of bonds and not by DFT. It keeps r²SCAN's bulk lattice along its axis, in the shortest repeat. PBEsol relaxed all its atoms, both as cut and from a shaken start with no symmetry. The shaken one ended no lower, to within 4 meV, so r²SCAN then relaxed the other. Longer repeats and other packings weren't searched, so it needn't be the lowest form, and a real wire might reconstruct or break up. r²SCAN's relaxation has 0.1 eV of smearing, and k-points that span 80 Å or more. With those it also tried a start with parallel moments and one with mixed signs. No moment of 0.1 μB stayed that lowers the cell by 3 meV, so the final runs start with no spin. r²SCAN was also searched again with its final run's settings, from parallel and mixed moments, and the lowest settled state is taken if it's over 3 meV lower, in that method alone and with no further relaxation. A gain of under 30 meV must also pass 3 meV on denser k-points. We also relaxed it once more from the start that gave r²SCAN's second state, but that didn't end clearly lower, so it isn't used.", "tests": "Our sums gave free electrons' exact conductance within 1% in one, two and three dimensions, but they can miscount at a node or a small gap, usually upwards, unless the mesh there is very fine. Several metals' bulk conductances are within about 1% of those that a second code, our DFT code, gave by another method, and CoSi's and CuAl2's within 3%. A finer mesh moved most tested bulks' by at most about 1%. In six wires, of Cu, Ru, Mo, NiAl, CoSi and NbAs, a cutoff of 600 eV, 5 Å more vacuum or denser k-points in the self-consistent run moved r²SCAN's conductance by at most 1.3%, its excess energy by 0.2% and its work function by 0.09 eV (2%). Two other settings matter more. ", "lab_check": "The conductance hasn't been checked against measurements. The work functions missed our check, on 24 clean faces of ten elements, in films of 1.5 nm or more, against Derry, Kern and Worth's recommended values (as arXiv:1902.07811 quotes them). On average r²SCAN's were 0.28 eV (5.9%) off, PBEsol's 0.20 eV (4.2%) and RPBE's 0.41 eV (8.7%), mostly too low, where our mark was 5%. Their changes between faces were 38 to 43% off, against a mark of 35%, though about 89% had the right sign.", "doubts": ["Some of these results are doubtful; see the notes after them."], "results": {"r²SCAN": {"ballistic_conductance_along": {"[100]": {"in_quanta_of_2e2_over_h": 1.16, "per_area_of_the_cross_section_per_fOhm_m2": 0.601, "the_bulk's_per_fOhm_m2": 0.941, "over_the_bulk's": 0.639, "quanta_with_the_chemical_potential_shifted_by_eV": {"-0.2": 1.0, "-0.1": 1.0, "+0.1": 2.05, "+0.2": 2.82}, "conductivity_over_the_bulk's_if_all_states_had_one_lifetime": 0.544}}, "density_of_states_at_the_chemical_potential_per_eV_and_atom_of_the_conductor": 0.396, "the_bulk's_density_of_states": 0.3, "work_function_eV": 3.72, "excess_energy_eV_per_atom": 2.047, "excess_energy_per_nominal_surface_J_m2": 3.21, "another_state_of_the_spins": {"from": "larger starting moments", "moments_muB": {"least": 0.0, "most": 0.04, "sum": 0.08}, "check": "With k-points that span 150 Å, starting from larger moments lowered the cell by 0.73 meV at best, perhaps in another state. That is under 3 meV, so the relaxation's own state is kept.", "conductance_per_area_per_fOhm_m2": {"[100]": 0.634}}}, "PBEsol": {"lengths_scaled_by": 0.9945, "ballistic_conductance_along": {"[100]": {"in_quanta_of_2e2_over_h": 1.18, "per_area_of_the_cross_section_per_fOhm_m2": 0.618, "the_bulk's_per_fOhm_m2": 0.951, "over_the_bulk's": 0.65, "quanta_with_the_chemical_potential_shifted_by_eV": {"-0.2": 1.0, "-0.1": 1.0, "+0.1": 1.94, "+0.2": 2.66}, "conductivity_over_the_bulk's_if_all_states_had_one_lifetime": 0.512}}, "density_of_states_at_the_chemical_potential_per_eV_and_atom_of_the_conductor": 0.443, "the_bulk's_density_of_states": 0.309, "work_function_eV": 3.92, "excess_energy_eV_per_atom": 2.178, "excess_energy_per_nominal_surface_J_m2": 3.46}, "RPBE": {"lengths_scaled_by": 1.0068, "ballistic_conductance_along": {"[100]": {"in_quanta_of_2e2_over_h": 1.18, "per_area_of_the_cross_section_per_fOhm_m2": 0.603, "the_bulk's_per_fOhm_m2": 0.929, "over_the_bulk's": 0.65, "quanta_with_the_chemical_potential_shifted_by_eV": {"-0.2": 1.0, "-0.1": 1.0, "+0.1": 1.99, "+0.2": 2.79}, "conductivity_over_the_bulk's_if_all_states_had_one_lifetime": 0.5}}, "density_of_states_at_the_chemical_potential_per_eV_and_atom_of_the_conductor": 0.458, "the_bulk's_density_of_states": 0.321, "work_function_eV": 3.72, "excess_energy_eV_per_atom": 1.798, "excess_energy_per_nominal_surface_J_m2": 2.78}, "PBEsol+SOC": {"lengths_scaled_by": 0.9945, "ballistic_conductance_along": {"[100]": {"in_quanta_of_2e2_over_h": 1.16, "per_area_of_the_cross_section_per_fOhm_m2": 0.607, "the_bulk's_per_fOhm_m2": 0.948, "over_the_bulk's": 0.64, "quanta_with_the_chemical_potential_shifted_by_eV": {"-0.2": 1.0, "-0.1": 1.0, "+0.1": 1.93, "+0.2": 2.73}, "conductivity_over_the_bulk's_if_all_states_had_one_lifetime": 0.516}}, "density_of_states_at_the_chemical_potential_per_eV_and_atom_of_the_conductor": 0.465, "the_bulk's_density_of_states": 0.312}}, "agreement_on_the_conductance_per_area": {"[100]": {"range_across_methods_as_percent_of_their_mean": 3, "it_is": "below the bulk's in every method"}}, "inside_the_wire": {"about": "In r²SCAN. The shares of the conductance along [100] weigh each state by its projections on the atoms' spheres, which favour d orbitals.", "a_bond_joins_atoms_of_the_ideal_cut_within_A": 2.68, "percent_of_the_bulk's_bonds_lost": 44, "mean_change_in_a_bond's_length_percent": -3.6, "widest_distance_across_between_nuclei_A": 3.3, "percent_of_atoms_that_lost_a_bond": 100, "percent_of_the_conductance_on_those": 100}, "structure_in_r²SCAN": {"repeat_A": [[4.4671, 0.0, 0.0]], "currents'_directions": {"[100]": [1.0, 0.0, 0.0]}, "atoms_A": [["Ta", 0.0, 2.802, 6.192], ["C", 2.234, 2.599, 6.192], ["Ta", 2.233, 4.091, 4.832], ["Ta", 2.234, 4.091, 7.552], ["C", 0.0, 3.934, 4.553], ["C", 0.0, 3.934, 7.831]]}, "notes_on_the_results": {"doubts": ["In r²SCAN, PBEsol, RPBE and PBEsol+SOC the conductance changes by over half within 0.1 eV of the chemical potential, so a small error in the levels would move it much.", "In r²SCAN two starts ended in different states of the spins. "]}, "run_times": ["r²SCAN relaxation of a bulk crystal, in VASP, 2 runs (2 atoms): 13 to 32 s each on 16 vCPUs (AMD EPYC, Intel Xeon).", "r²SCAN bands of a bulk crystal, in VASP (2 atoms): 261 s on 16 vCPUs (Intel Xeon).", "PBEsol relaxation of a bulk crystal, in VASP, 2 runs (2 atoms): 7 to 17 s each on 16 vCPUs (AMD EPYC, Intel Xeon).", "PBEsol bands of a bulk crystal, in VASP (2 atoms): 81 s on 16 vCPUs (Intel Xeon).", "RPBE relaxation of a bulk crystal, in VASP, 2 runs (2 atoms): 14 to 15 s each on 16 vCPUs (AMD EPYC, Intel Xeon).", "RPBE bands of a bulk crystal, in VASP (2 atoms): 110 s on 16 vCPUs (Intel Xeon).", "PBEsol bands with spin–orbit coupling of a bulk crystal, in VASP (2 atoms): 362 s on 16 vCPUs (Intel Xeon).", "PBEsol relaxation of a wire, in VASP, 2 runs (6 atoms): 48 to 62 s each on 16 vCPUs (AMD EPYC, Intel Xeon).", "r²SCAN relaxation of a wire, in VASP (6 atoms): 161 s on 16 vCPUs (Intel Xeon).", "r²SCAN single point of a wire, in VASP, 7 runs (6 atoms): 125 to 990 s each on 16 vCPUs (AMD EPYC, Intel Xeon).", "r²SCAN bands of a wire, in VASP, 2 runs (6 atoms): 357 to 1,388 s each on 16 vCPUs (AMD EPYC, Intel Xeon).", "r²SCAN single point of a bulk crystal, in VASP (2 atoms): 54 s on 16 vCPUs (AMD EPYC).", "PBEsol bands of a wire, in VASP (6 atoms): 139 s on 16 vCPUs (Intel Xeon).", "PBEsol single point of a bulk crystal, in VASP (2 atoms): 13 s on 16 vCPUs (Intel Xeon).", "RPBE bands of a wire, in VASP (6 atoms): 145 s on 16 vCPUs (AMD EPYC).", "RPBE single point of a bulk crystal, in VASP (2 atoms): 15 s on 16 vCPUs (Intel Xeon).", "PBEsol bands with spin–orbit coupling of a wire, in VASP (6 atoms): 662 s on 16 vCPUs (AMD EPYC).", "r²SCAN relaxation and then bands of a wire, in VASP (6 atoms): 1,836 s on 16 vCPUs (Intel Xeon)."]}